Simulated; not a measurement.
{"formula": "CrSnAsO6", "space_group": "P4_2nm", "property": "relaxed structure and formation energy", "method": {"name": "r²SCAN+U (U = 1 eV on Cr)", "program": "dft", "known_error": "On oxides and halides with a U in our tests, it missed measured formation enthalpies by 0.03 eV per atom and volumes by 1% on average. Its competing phases and elements may have used any of our builds. Put on one zero, their energies agreed within 0.13 meV per atom in nine of ten, but about one magnetic run in fifty ended in another state."}, "notes": ["A learned potential took the relaxation's first steps, and DFT finished it. No distortion of lower symmetry was looked for, except any that an order of spins or orbitals brings, so the crystal may be unstable against one.", "The values with spin–orbit coupling rest on a further run, with no atom moved and the spins started along c. All the others leave it out.", "The hull is built from a list of measured and predicted phases of these elements, in the same method. Most of those were relaxed by a learned potential and then loosely by DFT, which in a few left the potential's cell as it was.", "The energies of the metals with a U, and of O₂, F₂ and Cl₂, each have a shift that is fitted to measured formation enthalpies.", "A label such as O1 counts that element's sites, in the structure's order.", "Our list of phases has no other structure of this formula, so none was compared.", "Its gap is called direct or indirect in the zone of the magnetic cell, which is twice as large as the crystal's primitive cell and folds its bands.", "In our tests on oxides, the gap in r²SCAN with a U missed measured ones by 0.5 eV on average, and was about as often too wide as too narrow.", "r²SCAN+U can choose the wrong magnetic order, or give one to a crystal that really has none."], "structure": {"cell": {"a": 4.548, "c": 8.997}, "sites": [["Cr", "2a", 0, 0, 0], ["Sn", "2a", 0, 0, 0.3315], ["As", "2a", 0, 0, 0.6657], ["O", "4c", 0.1824, 0.1824, 0.8229], ["O", "4c", 0.1912, 0.1912, 0.5134], ["O", "4c", 0.2111, 0.2111, 0.1623]], "relaxed_in": "r²SCAN+U (U = 1 eV on Cr)", "before_relaxation": {"source": "a calculated one from the Alexandria database", "space_group": "P4_2nm", "cell": {"a": 4.62, "c": 9.144}, "sites": [["Cr", "2a", 0, 0, 0], ["Sn", "2a", 0, 0, 0.3315], ["As", "2a", 0, 0, 0.6658], ["O", "4c", 0.1822, 0.1822, 0.823], ["O", "4c", 0.1904, 0.1904, 0.5129], ["O", "4c", 0.2101, 0.2101, 0.1626]]}}, "values": {"formation_energy_eV_per_atom": -1.852, "energy_above_hull_meV_per_atom": 28, "band_gap_eV": 2.26, "gap_is_direct": false, "least_direct_gap_eV": 2.45, "density_g_per_cm3": 6.1, "volume_Å3_per_atom": 10.34, "magnetic_order": "antiferromagnetic", "kind_of_order_is_decided_in_this_method": true, "net_moment_μB_per_formula_unit": 0.0, "formation_energy_with_spin_orbit_eV_per_atom": -1.849, "band_gap_with_spin_orbit_eV": 2.26, "dimensions_of_bonding": 3, "is_polar": true, "nearest_neighbours_Å": {"As–O": 1.84, "Cr–O": 1.98, "Sn–O": 2.04}, "neighbours": {"Cr": "6 O (2 at 1.98 and 4 at 1.99 Å) [CrO₆ octahedron, angles 73 to 101°]", "Sn": "6 O (4 at 2.04 and 2 at 2.05 Å) [SnO₆ octahedron, angles 74 to 101°]", "As": "6 O (4 at 1.84 and 2 at 1.86 Å) [AsO₆ octahedron, angles 79 to 98°]", "O1": "1 As at 1.84 Å, 1 Cr at 1.98 Å and 1 Sn at 2.04 Å", "O2": "1 As at 1.84 Å, 1 Cr at 1.99 Å and 1 Sn at 2.05 Å", "O3": "1 As at 1.86 Å, 1 Cr at 1.99 Å and 1 Sn at 2.04 Å"}, "shortest_distances_of_other_pairs_Å": {"Cr–Sn": 2.98}, "lowest_mixture_of_other_formulas": [{"formula": "CrAsO4", "space_group": "Pbcn", "share_of_atoms": 0.667, "formation_energy_eV_per_atom": -1.836, "structure_is_from": "our own calculations"}, {"formula": "SnO2", "space_group": "P4_2/mnm", "share_of_atoms": 0.333, "formation_energy_eV_per_atom": -1.968, "structure_is_from": "the Materials Project"}], "energy_above_that_mixture_meV_per_atom": 28}, "notes_on_the_results": {"notes": ["Through its 6 O, Cr shares edges with 1 Sn and 1 As, and corners with 4 Sn and 4 As. Through its 6 O, Sn shares edges with 1 Cr and 1 As, and corners with 4 Cr and 4 As. Through its 6 O, As shares edges with 1 Cr and 1 Sn, and corners with 4 Cr and 4 Sn.", "The formation energy is relative to Cr's fitted energy, grey Sn, black As (not its usual form) and O₂'s fitted energy.", "The relaxed crystal is itself among the listed phases, one from Alexandria.", "Occupations of the d shells' natural orbitals, out of 1 for each spin, with U = 1 eV on Cr: Cr, majority 0.98 × 3, 0.30, 0.29 and minority 0.24, 0.23, 0.10, 0.09, 0.05."]}, "run_times": {"relaxation_and_ground_state": ["The learned potential PET-OMat, first guess at the structure, which DFT may not use (18 atoms): 13 s on 4 vCPUs (AMD EPYC).", "r²SCAN+U single point, 8 runs: from 10 s (18 atoms, 75 k-points, light settings) to 38 s (18 atoms, 192 k-points, spin-polarised) on 4 vCPUs (AMD EPYC), summing to 2.9 min.", "r²SCAN+U single point, 5 runs (36 atoms, spin-polarised): from 10 s (32 k-points, light settings) to 50 s (96 k-points) on 16 vCPUs (AMD EPYC), summing to 1.9 min.", "r²SCAN+U relaxation (18 atoms, 75 k-points, spin-polarised, 6 steps): 13 s on 16 vCPUs (AMD EPYC).", "r²SCAN+U single point with band energies, 3 runs (36 atoms, spin-polarised): from 24 s (24 k-points, bands at 12 k-points) to 81 s (96 k-points, bands at 71 k-points) on 16 vCPUs (AMD EPYC), summing to 2.6 min.", "r²SCAN+U+SOC single point with band energies (36 atoms, 24 k-points, bands at 12 k-points): 3.9 min on 16 vCPUs (AMD EPYC).", "Together these used 2.5 vCPU-hours."]}}